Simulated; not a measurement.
{"series": "Loss of H from SiHₙBr₄₋ₙ as a radical, in the gas", "what_changes": "the number of H ligands, n", "about": "These values are gathered from the members' own records, and the series may have further members that aren't given here. A pair of members is compared in the methods that have both. The methods disagree on it if two put it in opposite orders, each by more than any stated margin, and it's otherwise too close to tell if one is within that margin. Signs are counted likewise. A percentage is null where the mean size is within the margin. Agreement between methods doesn't show that they're right.", "quantities": [{"quantity": "the reaction's enthalpy at 298 K, in kJ/mol", "methods_and_checks": ["Single points, in Gaussian bases, on PBE0-D3(BJ) structures, with shared vibrational and spin–orbit terms. CCSD(T) is in a triple-zeta basis, with MP2's correction to quadruple zeta. A member may never have been made. The check that follows covers only the members that are marked as within it. On 36 measured main-group bond enthalpies (nearly all to H, halogens or alkyls, and none of them to Ga or In), ωB97M-V is off by a mean of 10 kJ/mol (3.1%), and passes the marks that were set beforehand."], "members": [{"member": "SiHBr3", "note": "It's within the check.", "ωB97M-V": 371.3, "PBE0-D3(BJ)": 347.8, "r²SCAN-D4": 347.3, "ωB97M(2)": 372.3, "CCSD(T)": 372.8}, {"member": "SiH2Br2", "note": "It's within the check.", "ωB97M-V": 376.9, "PBE0-D3(BJ)": 353.9, "r²SCAN-D4": 354.0, "ωB97M(2)": 377.6, "CCSD(T)": 377.3}, {"member": "SiH3Br", "note": "It's within the check.", "ωB97M-V": 382.6, "PBE0-D3(BJ)": 360.2, "r²SCAN-D4": 360.9, "ωB97M(2)": 382.8, "CCSD(T)": 381.3}, {"member": "SiH4", "note": "It's within the check.", "ωB97M-V": 386.8, "PBE0-D3(BJ)": 365.3, "r²SCAN-D4": 366.0, "ωB97M(2)": 386.2, "CCSD(T)": 383.6}], "agreement": {"margin": 4.0, "all methods": {"on_each_member's_sign": {"agree": 4, "disagree": 0}, "on_each_pair's_order": {"agree": 4, "disagree": 0, "too_close_to_tell": 2}}, "PBE0-D3(BJ) against ωB97M-V": {"on_each_member's_sign": {"agree": 4, "disagree": 0}, "on_each_pair's_order": {"agree": 6, "disagree": 0}, "mean_difference": -22.6, "mean_absolute_difference_as_percent_of_the_mean_size": 6.0, "mean_absolute_difference_in_changes_between_members_as_percent_of_their_mean_size": 12.6}, "r²SCAN-D4 against ωB97M-V": {"on_each_member's_sign": {"agree": 4, "disagree": 0}, "on_each_pair's_order": {"agree": 6, "disagree": 0}, "mean_difference": -22.4, "mean_absolute_difference_as_percent_of_the_mean_size": 5.9, "mean_absolute_difference_in_changes_between_members_as_percent_of_their_mean_size": 20.7}, "ωB97M(2) against ωB97M-V": {"on_each_member's_sign": {"agree": 4, "disagree": 0}, "on_each_pair's_order": {"agree": 5, "disagree": 0, "too_close_to_tell": 1}, "mean_difference": 0.325, "mean_absolute_difference_as_percent_of_the_mean_size": 0.2, "mean_absolute_difference_in_changes_between_members_as_percent_of_their_mean_size": 10.2}, "CCSD(T) against ωB97M-V": {"on_each_member's_sign": {"agree": 4, "disagree": 0}, "on_each_pair's_order": {"agree": 4, "disagree": 0, "too_close_to_tell": 2}, "mean_difference": -0.65, "mean_absolute_difference_as_percent_of_the_mean_size": 0.4, "mean_absolute_difference_in_changes_between_members_as_percent_of_their_mean_size": 30.3}}}, {"quantity": "the length of the bond that breaks, in Å", "methods_and_checks": ["Relaxed in PBE0-D3(BJ), in the DFT code. On 33 measured gas-phase bond lengths, PBE0-D3(BJ) is off by a mean of 0.009 Å (0.5%), and passes the marks that were set beforehand."], "members": [{"member": "SiHBr3", "PBE0-D3(BJ)": 1.471}, {"member": "SiH2Br2", "PBE0-D3(BJ)": 1.475}, {"member": "SiH3Br", "PBE0-D3(BJ)": 1.48}, {"member": "SiH4", "PBE0-D3(BJ)": 1.484}]}]}